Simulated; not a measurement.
{"formula": "Rb4GeWSe6", "space_group": "P1", "property": "orbital make-up of the electronic states", "method": {"name": "r²SCAN+rVV10, with Löwdin's projections of the states", "program": "our DFT code", "known_error": "In our tests on 61 crystals, our DFT code and VASP agreed within 0.05 eV on a centre and 1 point on a share nine times in ten, but another choice of orbitals often changes a share by 10 to 60% of itself, and typically moves a centre by 0.1 eV, or by 0.3 for an early metal's d and 0.7 for a metal's p."}, "notes": ["Our DFT code projects the states on free atoms' orbitals, made orthogonal by Löwdin's method, and our own script averages over energy, so counts and shares are approximate.", "A shell's centre is the mean energy of the middle 80% of its filled states, over all its element's atoms, and its marks are the means around their 10% and 90% points. Its count includes its share of the bonds, so a formally empty shell has one too.", "Energies are from the valence-band top, and states are counted down to −17 eV. A shell may have gaps between its marks, so its centre is a mean and needn't be a level. Weight in a distant band can pull a mark far out, and the centre too.", "The shares of the highest filled and the lowest empty state are means over any states that are degenerate with them. Those within 0.3 eV can differ, since a flatter band nearby can outweigh that state.", "The rest of the states lies in shells that aren't named, such as most elements' outer s, or in no orbital, as between the atoms. Most metals' empty p shells aren't projected on, so their neighbours' counts and shares take in part of that weight.", "These states are calculated without spin–orbit coupling, which would split Rb 4p, Se 4p and W 5d.", "The remaining notes are on the crystal's structure and ground state.", "The gap in r²SCAN+rVV10 is typically 20 to 30% too narrow, by our tests."], "structure": {"cell": {"a": 7.004, "b": 7.443, "c": 9.235, "alpha": 71.07, "beta": 70.51, "gamma": 66.81}, "sites": [["Rb", "1a", 0, 0, 0], ["Rb", "1a", 0.1954, 0.3645, 0.2709], ["Rb", "1a", 0.4221, 0.7223, 0.4717], ["Rb", "1a", 0.7371, 0.6599, 0.8295], ["Ge", "1a", 0.4534, 0.2395, 0.8426], ["W", "1a", 0.7305, 0.1214, 0.4473], ["Se", "1a", 0.2512, 0.5679, 0.8776], ["Se", "1a", 0.3882, 0.1442, 0.6197], ["Se", "1a", 0.4689, -0.0106, 0.0758], ["Se", "1a", 0.7134, 0.3735, 0.2191], ["Se", "1a", 0.8177, 0.2071, 0.6384], ["Se", "1a", 0.9223, 0.7948, 0.4142]], "relaxed_in": "r²SCAN+rVV10", "starting_structure": "a calculated one from the Open Quantum Materials Database"}, "values": {"filled_shells": {"Rb 4p": {"electrons_per_atom": 6.0, "centre_eV": -11.22, "lower_mark_eV": -11.4, "upper_mark_eV": -11.0}, "Ge 4s": {"electrons_per_atom": 1.5, "centre_eV": -8.27, "lower_mark_eV": -13.6, "upper_mark_eV": -1.7}, "Ge 4p": {"electrons_per_atom": 2.2, "centre_eV": null, "lower_mark_eV": null, "upper_mark_eV": -1.7}, "W 5d": {"electrons_per_atom": 4.8, "centre_eV": -3.11, "lower_mark_eV": null, "upper_mark_eV": -0.1}, "Se 4p": {"electrons_per_atom": 4.7, "centre_eV": -2.52, "lower_mark_eV": -4.5, "upper_mark_eV": -1.1}}, "shares_within_0.3_eV_of_the_valence_band_top_percent": {"W 5d": 43, "Se 4p": 33, "Ge 4s": 9, "Ge 4p": 6, "the rest": 9}, "shares_within_0.3_eV_of_the_conduction_band_bottom_percent": {"W 5d": 58, "Se 4p": 33, "the rest": 8}, "shares_of_the_highest_filled_state_percent": {"W 5d": 43, "Se 4p": 35, "Ge 4s": 9, "Ge 4p": 6, "the rest": 8}, "shares_of_the_lowest_empty_state_percent": {"W 5d": 59, "Se 4p": 30, "the rest": 10}}, "ground_state": {"method": "r²SCAN+rVV10", "program": "our DFT code", "energy_above_hull_meV_per_atom": 76, "magnetic_order": "none"}, "notes_on_the_results": {"notes": ["Part of Ge 4p lies far down, among the s bands, which pull its lower mark down to −12.7 eV, and can pull its centre too, which comes out at −4.98 eV, so neither is given as a value.", "Part of W 5d lies far down, among the s bands, which pull its lower mark down to −7.1 eV, so that isn't given as a value.", "The highest energy at which Rb 4p holds most of the states is −10.90 eV, and the next band begins 3.20 eV above that."]}, "run_times": {"this_property": ["Our DFT code, r²SCAN+rVV10 single point with density of states (12 atoms, 48 k-points, 567-point k-mesh for the density of states): 2.4 min on 16 vCPUs (Intel Xeon)."]}}